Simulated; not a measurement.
{"formula": "Sr2Pt2Cu", "space_group": "Immm", "property": "relaxed structure and formation energy", "method": {"name": "r²SCAN", "program": "our DFT code", "known_error": "On alloys and other crystals with few anions or none in our tests, it missed measured formation enthalpies by 0.05 eV per atom and volumes by 1.5% on average. Its competing phases and elements may have used any of our builds. Put on one zero, their energies agreed within 0.13 meV per atom in nine of ten, but about one magnetic run in fifty ended in another state."}, "notes": ["A learned potential took the relaxation's first steps, and DFT finished it. No distortion of lower symmetry was looked for, except any that an order of spins or orbitals brings, so the crystal may be unstable against one.", "The values with spin–orbit coupling rest on a further run, with no atom moved. All the others leave it out. In our tests on six compounds, our DFT code and VASP differed by 0.01 eV per atom on average in the coupling's effect on the formation energy.", "The hull is built from a list of measured and predicted phases of these elements, in the same method. Most of those were relaxed by a learned potential and then loosely by DFT, which in a few left the potential's cell as it was.", "In our tests the cohesive energies of 22 transition metals missed by 0.4 eV per atom on average, and a compound carries its elements' errors in proportion.", "The states at the Fermi level are averaged over about 0.1 eV.", "The formation energy is relative to fcc Sr (ferromagnetic in r²SCAN, unlike the real metal; the moments lower that metal by about 8 meV per Sr atom), fcc Pt and fcc Cu.", "Our list of phases has no other structure of this formula, so none was compared."], "values": {"formation_energy_eV_per_atom": -0.723, "energy_above_hull_meV_per_atom": 0, "cohesive_energy_eV_per_atom": 4.49, "band_gap_eV": 0.0, "states_at_fermi_level_per_eV_per_atom": 0.31, "unenhanced_sommerfeld_coefficient_mJ_per_K2_per_mol_of_atoms": 0.73, "density_g_per_cm3": 9.2, "volume_Å3_per_atom": 22.71, "magnetic_order": "none", "formation_energy_with_spin_orbit_eV_per_atom": -0.692, "band_gap_with_spin_orbit_eV": 0.0, "states_at_fermi_level_with_spin_orbit_per_eV_per_atom": 0.33, "dimensions_of_bonding": 3, "is_polar": false, "nearest_neighbours_Å": {"Pt–Cu": 2.61, "Sr–Pt": 3.14}, "neighbours": {"Sr": "6 Pt (2 at 3.14 and 4 at 3.16 Å), 4 Cu (2 at 3.32 and 2 at 3.57 Å) and 5 Sr (1 at 3.55 and 4 at 3.72 Å)", "Pt": "2 Cu at 2.61 Å, 2 Pt at 2.79 and 2.82 Å and 6 Sr (2 at 3.14 and 4 at 3.16 Å)", "Cu": "4 Pt at 2.61 Å and 8 Sr (4 at 3.32 and 4 at 3.57 Å) [icosahedron]"}, "lowest_mixture_of_other_formulas": [{"formula": "SrPt", "space_group": "P6_3/mmc", "share_of_atoms": 0.8, "formation_energy_eV_per_atom": -0.902, "structure_is_by_analogy": true}, {"formula": "Cu", "share_of_atoms": 0.2}], "energy_above_that_mixture_meV_per_atom": -2}, "structure": {"cell": {"a": 4.407, "b": 5.618, "c": 9.175}, "sites": [["Sr", "4i", 0, 0, 0.3064], ["Pt", "4g", 0, 0.2487, 0], ["Cu", "2b", 0, 0.5, 0.5]], "relaxed_in": "r²SCAN", "before_relaxation": {"source": "a calculated one from the Alexandria database", "space_group": "Immm", "cell": {"a": 4.432, "b": 5.699, "c": 9.226}, "sites": [["Sr", "4i", 0, 0, 0.3055], ["Pt", "4g", 0, 0.251, 0], ["Cu", "2b", 0, 0.5, 0.5]]}}, "notes_on_the_results": {"notes": ["The relaxed crystal is itself among the listed phases, one from Alexandria.", "No lower state came from starting with parallel spins."]}, "run_times": {"relaxation_and_ground_state": ["The learned potential PET-MAD, first guess at the structure, which DFT may not use (5 atoms): 11 s on 4 vCPUs (AMD EPYC).", "Our DFT code, r²SCAN single point, 5 runs (5 atoms): from 5 s (96 k-points, spin-polarised) to 11 s (864 k-points) on 4 vCPUs, summing to 35 s.", "Our DFT code, r²SCAN relaxation (5 atoms, 320 k-points, 5 steps): 7 s on 4 vCPUs (AMD EPYC 9R45).", "Our DFT code, r²SCAN single point with band energies (5 atoms, 432 k-points, bands at 322 k-points): 17 s on 4 vCPUs (AMD EPYC).", "Our DFT code, r²SCAN single point with density of states (5 atoms, 245 k-points, 1,960-point k-mesh for the density of states): 12 s on 4 vCPUs (Intel Xeon 6975P-C).", "Our DFT code, r²SCAN+SOC single point with density of states (5 atoms, 245 k-points, 1,960-point k-mesh for the density of states): 40 s on 4 vCPUs (Intel Xeon 6975P-C).", "Together these used 8.1 vCPU-minutes."]}}